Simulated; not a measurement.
{"property": "migration barrier of a dopant or an impurity", "host": "BN", "host_structure": "zinc-blende", "guest": "Ca", "defect": "interstitial Ca", "charge": 2, "unpaired_electrons": 0, "choice_of_charge": "Only this charge was tried. It needn't be the stable one at a given Fermi level.", "definition": "The highest point of the lowest path that was found on which the guest can travel without end in at least one direction, counted from the defect's lowest form (a form is a relaxed local minimum), at a fixed charge and spin. As for diffusion in equilibrium, the path needn't pass through that form, though a guest that starts there has to get out of it first. The guest may take a host atom's site while that atom stays beside it (within 3.3 Å for the lowest form, unless the path has a lower one, and about 4.7 Å on the way, or 0.3 Å more in the larger cell). It leaves out the energy to form the defect, and any trapping at others.", "method": "Plane-wave PAW DFT in our DFT code, on the host's r²SCAN lattice, with the supercell fixed and all atoms free. Forms were relaxed from many starts and joined by climbing-image elastic bands, in r²SCAN at 420 eV, in 128 sites with one mean-value k-point. The search then went on from its low forms and hops in 432 sites with the Γ point. In all it took 63 relaxations and 76 bands in r²SCAN. r²SCAN's barrier is from single points on the deciding structures, at 520 eV with one mean-value k-point. HSE06's adds to each of those the change from r²SCAN to HSE06 in the 128-site cell, where both relaxed the forms and the bands. HSE06 had no search of its own. The barrier has no spin polarisation. Single points at 420 eV, with the searches' k-points, then tested the lowest form and the highest saddle against r²SCAN's triplet and, if that lay under 2.5 eV above, against a start with opposite spins. Warnings about magnetism can come from those. A charged cell has a uniform background, and no correction, which would nearly cancel in a barrier. There is no zero-point, thermal, spin–orbit or added dispersion term.", "known_errors": "Against measured barriers of interstitials, r²SCAN missed 13 in covalent semiconductors, mostly silicon, by 0.11 eV on average (at worst 0.75 too low); 5 of H, Li and He in TiO₂, SnO₂ and In₂O₃ by 0.42 eV on average (at worst 1.15 too low); and 10 loosely measured ones, most in nitrides, by 0.43 eV on average (at worst 1.15 too low). HSE06 did about as well. None was of a halogen or in HfO₂, ZrO₂ or Al₂O₃, and a measured barrier can include trapping or be along a harder direction. The search can miss a lower form or path. A second one, with other random starts and twice the effort, moved 3 of 97 barriers by over 0.1 eV. VASP, on the same structures, came within 0.02 eV of 18 r²SCAN barriers of closed-shell defects in hosts with a gap, on average, and 0.11 at worst.", "doubts": ["Some of these results are doubtful; see the notes after them."], "migration_barrier_eV": {"r2SCAN": 2.24, "HSE06": 2.27}, "r2SCAN_barrier_is_for_travel": "in all three dimensions", "directions": {"about": "These are r²SCAN's as relaxed, and those by extent count from form A. Directions and planes are in the conventional cell, and stand for their equivalents, which together may span more dimensions than one path does. All but the lowest had a lighter search, and so are upper bounds.", "r2SCAN_barriers_by_extent_of_travel_eV": {"in all three dimensions": 2.26}, "if_it_never_rests_on_a_host_site": {"r2SCAN_barrier_eV": 0.8, "from_a_form_whose_r2SCAN_energy_is_eV": 1.51, "which_is": "Ca between the sites. Nearest to the guest are 3 N at 1.91 Å, 3 B at 2.04 Å, 1 B at 2.29 Å and 4 N at 2.30 to 2.32 Å."}}, "path": {"about": "Structures and energies here are r²SCAN's as relaxed, before the final single points, and energies count from form A. A letter stands for all of a form's copies by symmetry, and a hop may be taken either way. Up to five of the lowest forms are listed, with those on the path. Other atoms than those named may lie well off their sites.", "forms": {"A": {"r2SCAN_energy_eV": 0.0, "is": "Ca 0.5 Å from a site of B, with a displaced B atom 2.2 Å from it. Nearest to the guest are 4 N at 1.89 to 2.17 Å and 3 B at 2.24 to 2.29 Å."}, "B": {"r2SCAN_energy_eV": 0.75, "is": "Ca on a site of B, with a displaced B atom 3.1 Å from it. Nearest to the guest are 4 N at 1.94 to 1.98 Å."}, "C": {"r2SCAN_energy_eV": 1.51, "is": "Ca between the sites. Nearest to the guest are 3 N at 1.91 Å, 3 B at 2.04 Å, 1 B at 2.29 Å and 4 N at 2.30 to 2.32 Å."}, "D": {"r2SCAN_energy_eV": 2.01, "is": "Ca 0.7 Å from a site of B, with a displaced B atom 1.8 Å from it. Nearest to the guest are 1 N at 1.71 Å, 1 B at 1.77 Å and 3 N at 2.08 Å."}, "E": {"r2SCAN_energy_eV": 2.21, "is": "Ca between the sites, with a displaced B atom 1.9 Å from it. Nearest to the guest are 5 N at 1.80 to 2.17 Å, 2 B at 1.91 to 1.95 Å and 2 B at 2.17 Å."}}, "hops": [{"hop": 1, "between": ["A", "C"], "largest_moves": "B by 1.4 Å and Ca by 1.0 Å", "r2SCAN_energies_along_it_eV": [0.0, 0.49, 1.49, 2.26, 2.21, 1.51], "is_the_highest": true}, {"hop": 2, "between": ["A", "B"], "largest_moves": "B by 2.5 Å and Ca by 0.5 Å", "r2SCAN_energies_along_it_eV": [0.0, 0.85, 2.19, 2.02, 1.71, 1.08, 0.75]}], "a_sequence_of_hops_that_repeats": [1, 1, 2, 2], "at_the_highest_saddle": "Nearest to the guest are 5 N at 1.81 to 2.24 Å and 4 B at 1.96 to 2.21 Å.", "in_HSE06": "Its value is from another path than this one, which comes close in r²SCAN."}, "r2SCAN_as_relaxed_by_sites_in_the_supercell_eV": {"128": 2.29, "432": 2.26, "128, for the larger cell's form and saddle": 2.29}, "structures": {"about": "The cells are the host's r²SCAN ones. The atoms are those within 4.5 Å of the guest, in Å from it, as r²SCAN relaxed them. The saddle needn't lie beside the lowest form.", "space_group": "F-43m (216)", "conventional_cell_ang": [[3.61, 0.0, 0.0], [0.0, 3.61, 0.0], [0.0, 0.0, 3.61]], "supercell_ang": [[0.0, 10.829, 10.829], [10.829, 0.0, 10.829], [10.829, 10.829, 0.0]], "lowest_form": ["Ca 0.00 0.00 0.00", "N 1.42 -0.99 0.76", "N -0.99 1.42 0.76", "N -0.81 -0.81 -1.64", "N 1.11 1.11 -1.50", "B 0.18 0.18 -2.22", "B 0.30 -1.71 1.49", "B -1.71 0.30 1.49", "B -1.68 -1.68 -0.40", "N -0.70 -0.70 2.30", "B 2.08 0.12 1.47", "B 0.12 2.08 1.47", "N -0.69 -2.50 0.48", "N -2.50 -0.69 0.48", "B 2.08 -1.68 -0.35", "B -1.68 2.08 -0.35", "N 1.08 1.08 2.30", "B 2.01 2.01 -0.36", "B 0.15 -1.79 -2.30", "B -1.79 0.15 -2.30", "N 1.09 -2.53 -1.32", "N -2.53 1.09 -1.32", "B 2.14 0.21 -2.24", "B 0.21 2.14 -2.24", "N 2.89 1.07 0.50", "N 1.07 2.89 0.50", "B 0.19 0.19 3.22", "N 2.91 -0.72 -1.31", "N -0.72 2.92 -1.31", "N 1.07 -0.70 -3.13", "N -0.70 1.07 -3.13", "B 0.19 -3.44 -0.41", "B -3.44 0.19 -0.41", "N 1.12 -2.60 2.38", "N -2.60 1.12 2.38", "N -2.53 -2.53 -1.32", "B 3.82 0.18 -0.40", "B 0.18 3.82 -0.40", "N 2.97 -0.73 2.38", "N -0.73 2.97 2.38", "B -1.61 -1.61 3.20", "N 2.97 -2.60 0.49", "N -2.60 2.97 0.49", "B -1.62 -3.42 1.40", "B -3.42 -1.62 1.40", "B 2.02 -1.64 3.25", "B -1.64 2.02 3.25", "N -0.73 -2.59 -3.19", "N -2.59 -0.73 -3.19", "B 0.18 0.18 -4.18", "N -2.51 -2.51 2.29", "B 2.02 -3.46 1.41", "B -3.46 2.02 1.41", "B 1.99 1.99 3.20", "N 2.88 2.88 -1.31", "N 1.10 -0.72 4.11", "N -0.72 1.10 4.11", "B 3.83 -1.64 1.42", "B -1.64 3.83 1.42", "B -1.63 -3.46 -2.23", "B -3.46 -1.63 -2.23", "N 2.93 1.09 -3.15", "N 1.09 2.93 -3.15", "N 1.10 -4.33 0.49", "N -4.33 1.10 0.49"], "highest_saddle": ["Ca 0.00 0.00 0.00", "N 1.60 -0.64 0.55", "N -0.85 1.75 0.16", "B -0.25 1.18 -1.54", "B 0.43 -1.42 1.33", "N -0.81 -0.25 -1.82", "B -1.71 0.66 1.16", "N -0.65 -0.32 2.06", "B -1.69 -1.25 -0.70", "N -0.64 -2.13 0.24", "N 1.13 1.53 -1.63", "N -2.50 -0.29 0.21", "B 2.18 0.52 1.22", "B 2.17 -1.30 -0.61", "B 0.21 2.46 1.11", "N 1.12 1.47 2.00", "B 0.23 -1.21 -2.55", "N 1.13 -2.09 -1.56", "B 0.24 0.60 2.95", "B 0.25 -3.03 -0.68", "B -1.71 2.55 -0.70", "B -1.75 0.60 -2.61", "B 2.04 2.41 -0.64", "B 2.06 0.57 -2.50", "N 2.95 1.48 0.24", "N 1.22 -2.25 2.17", "N 2.95 -0.32 -1.56", "N -2.55 1.54 -1.62", "N 1.13 3.32 0.22", "B -3.43 0.62 -0.70", "B -1.57 -1.22 2.95", "N -2.51 1.52 2.05", "N 1.14 -0.31 -3.40", "B -1.57 -3.03 1.15", "B 0.23 2.56 -2.57", "N -2.50 -2.12 -1.59", "N 3.05 -0.32 2.15", "N -0.69 1.53 -3.39", "N 3.05 -2.23 0.24", "B -3.40 -1.22 1.14", "N -0.70 3.37 -1.61", "N -2.47 -2.11 2.03", "B 2.11 -1.23 3.01", "B 2.11 -3.09 1.16", "N -0.68 3.32 2.03", "B 3.86 0.59 -0.66", "N 1.15 -0.32 3.85", "N -0.68 -2.12 -3.40", "N 1.15 -3.93 0.24", "B -1.57 2.41 2.95", "N -0.67 1.50 3.84", "B -1.57 -3.03 -2.49", "N -2.56 3.38 0.22", "B 3.90 -1.25 1.17", "N -0.67 -3.92 -1.57", "B 2.04 2.40 2.93", "B 0.23 4.24 -0.68", "N -2.56 -0.31 -3.45", "B 0.25 -3.08 3.00", "B -3.42 2.43 1.13", "B 0.24 0.59 -4.31", "B 2.04 -3.01 -2.48", "B -3.42 -1.21 -2.50", "N -0.66 -2.12 3.85", "N -0.66 -3.93 2.05"]}, "notes_on_the_results": {"doubts": ["In r²SCAN a form with the displaced host atom further from the guest, or the host further rearranged, lies up to 0.3 eV below the lowest compact form. It isn't the zero here, so the barrier may be too low by that much, or the defect may break up before it travels."]}, "warnings_in_any_run_including_those_set_aside": {"cutoff_below_recommended": "The cutoff of 420 eV is below the recommended 500 eV.", "neb_end_point": "The last end point has a residual force of 0.159 eV/Å, so the barrier from this end point is underestimated.", "lost_moment": "An atom or the cell lost its initial magnetic moment."}, "run_times": ["a first look at one charge, with several r²SCAN relaxations side by side, in our DFT code (129 atoms): 79 s on 16 vCPUs (AMD EPYC).", "a stretch of the search, which is many r²SCAN relaxations and elastic bands, in our DFT code, 2 runs (129 to 433 atoms): 3,083 to 4,211 s each on 16 vCPUs (AMD EPYC).", "r²SCAN single point, in our DFT code, 2 runs (129 atoms): 15 to 19 s each on 16 vCPUs (AMD EPYC).", "r²SCAN single point, at the higher cutoff and on the finer mesh, in our DFT code, 5 runs (433 atoms): 68 to 77 s each on 16 vCPUs (AMD EPYC).", "relaxations in r²SCAN and then in HSE06, in our DFT code (129 atoms): 50 s on 16 vCPUs (AMD EPYC).", "elastic bands in r²SCAN and then in HSE06, with their ends' relaxations, in our DFT code, 4 runs (129 atoms): 322 to 435 s each on 16 vCPUs (AMD EPYC).", "HSE06 single point, in our DFT code (129 atoms): 34 s on 16 vCPUs (AMD EPYC).", "r²SCAN single points that test a closed shell against spin-polarised states, in our DFT code, 2 runs (129 to 433 atoms): 40 to 161 s each on 16 vCPUs (AMD EPYC).", "r²SCAN and HSE06 single points that test a closed shell against spin-polarised states, in our DFT code (129 atoms): 119 s on 16 vCPUs (AMD EPYC)."]}